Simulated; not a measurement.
{"material": "amorphous Ho₀.₈Sn₀.₂O₁.₆ on 4H-SiC", "family": "amorphous insulators on GaN and silicon carbide", "design": {"channel": "4H-SiC", "host": "Ho", "guest": "Sn", "share": 0.2, "nitrogen": 0}, "what": "one periodic stack of amorphous Ho₀.₈Sn₀.₂O₁.₆ and 4H-SiC(0001), with two interfaces", "formula": "Ho28Sn7C120H24O68Si120", "method": "Quenched from the melt with the learned potential PET-MAD, and partly relaxed in r²SCAN (our DFT code) with the channel's inner planes held. The barriers use this stack's line-up, HSE06 edges for the channel, and dielectric-dependent PBE0 edges for the vibrating glass. The channel is two mirrored halves, whose backs are capped with hydrogen and face each other across a gap.", "check_against_measurements": {"summary": "Barriers for holes were compared with 18 photoemission values from three groups, mostly of simple oxides on GaN. A change of insulator within one group's values was 0.63 eV off, against 1.03 eV for predicting no change, but among the metal oxides alone it was hardly better than predicting no change. Barriers for electrons failed the same check (1.6 eV off, no better than no change), and oxynitrides, the interface's own dipole and the other properties are unchecked.", "properties": {"barrier for holes": {"bar": "missed, with an error in a change of 0.63 eV, where 0.5 was allowed and predicting no change gives 1.03", "least_change_taken_as_resolved": "0.65 eV"}}, "failed": {"barrier for electrons": "an error in a change of 1.63 eV, against a bar of 0.50 and 1.60 for predicting no change"}}, "known_limit": "Against 12 measured cases on GaN and SiC, ten of this method's conduction edges were within about 0.8 eV, as often high as low. MgO's was about 3 eV too low, and that of an oxide of Al and Ti 1.5 eV too high. So a change in the barrier for electrons between insulators was no better than predicting none. Where our DFT code holds a lanthanide's 4f shell in the core, it uses pslibrary's PAW files with an added f projector. That projector was set by agreement with VASP, so a repeat in VASP isn't wholly independent.", "caveats": ["The learned potential treated Ho as Y. DFT has Ho with its 4f shell in the core, so the edges leave out any 4f levels.", "By our own rule, a cell is partly crystallised if its cations' strongest Bragg peak is over half a perfect crystal's. Glassy ones have 0.15 to 0.4 of it, and some lie between.", "The hybrid's gaps of these glasses can miss those of real films by about 2 eV either way. Silica's is 9.9 eV against a measured 8.9 (Afanas'ev and Stesmans, 2000), and MgO's barriers on GaN are 2.3 eV for holes and 0.1 for electrons, against a measured 1.2 and 2.8 (Supardan and colleagues, 2019)."], "quench_ps": 13.8, "partly_crystallised": false, "strongest_bragg_peak_of_the_cations": 0.364, "barriers_ev": {"electrons": null, "holes": null}, "r2scan_gap_at_one_k_point_ev": 0.0, "largest_force_left_ev_angstrom": 0.73, "structure_from_learned_potential": {"lattice_angstrom": [[9.228, 5.328, 0.0], [-9.228, 5.328, 0.0], [0.0, 0.0, 45.009]], "sites_fractional": [["Si", 0.0038, 0.5039, 0.6082], ["Si", 0.1676, 0.8341, 0.6097], ["Si", 0.0072, 0.0038, 0.6091], ["Si", 0.1673, 0.3386, 0.6091], ["Si", 0.3334, 0.6711, 0.6093], ["Si", 0.3382, 0.1687, 0.6089], ["Si", 0.5031, 0.5055, 0.6098], ["Si", 0.6672, 0.8355, 0.6095], ["Si", 0.5011, 0.9986, 0.6094], ["Si", 0.6672, 0.3349, 0.6116], ["Si", 0.8366, 0.6721, 0.6099], ["Si", 0.8349, 0.1655, 0.6113], ["C", 0.1679, 0.6695, 0.5941], ["C", 0.3344, 0.0005, 0.5949], ["C", 0.1716, 0.1719, 0.5949], ["C", 0.3352, 0.5039, 0.5951], ["C", 0.5012, 0.8342, 0.5944], ["C", 0.5036, 0.3371, 0.5954], ["C", 0.669, 0.6698, 0.5948], ["C", 0.8366, 0.0018, 0.5954], ["C", 0.6692, 0.1689, 0.5962], ["C", 0.8337, 0.5013, 0.5959], ["C", 0.0031, 0.8358, 0.5947], ["C", 0.9987, 0.3336, 0.5949], ["Si", 0.167, 0.6674, 0.5529], ["Si", 0.3332, 0.9998, 0.5534], ["Si", 0.1676, 0.1676, 0.5533], ["Si", 0.3338, 0.5008, 0.5534], ["Si", 0.5002, 0.8333, 0.5532], ["Si", 0.501, 0.3342, 0.5536], ["Si", 0.667, 0.6673, 0.5534], ["Si", 0.8336, 0.0003, 0.5537], ["Si", 0.6675, 0.1674, 0.5541], ["Si", 0.8327, 0.4998, 0.5538], ["Si", 0.0004, 0.8336, 0.5533], ["Si", 0.9992, 0.3328, 0.5533], ["C", 0.1667, 0.5, 0.5391], ["C", 0.3333, 0.8333, 0.5391], ["C", 0.1667, 1.0, 0.5391], ["C", 0.3333, 0.3333, 0.5391], ["C", 0.5, 0.6667, 0.5391], ["C", 0.5, 0.1667, 0.5391], ["C", 0.6667, 0.5, 0.5391], ["C", 0.8333, 0.8333, 0.5391], ["C", 0.6667, 1.0, 0.5391], ["C", 0.8333, 0.3333, 0.5391], ["C", 0.0, 0.6667, 0.5391], ["C", 0.0, 0.1667, 0.5391], ["Si", 0.1667, 0.5, 0.497], ["Si", 0.3333, 0.8333, 0.497], ["Si", 0.1667, 1.0, 0.497], ["Si", 0.3333, 0.3333, 0.497], ["Si", 0.5, 0.6667, 0.497], ["Si", 0.5, 0.1667, 0.497], ["Si", 0.6667, 0.5, 0.497], ["Si", 0.8333, 0.8333, 0.497], ["Si", 0.6667, 1.0, 0.497], ["Si", 0.8333, 0.3333, 0.497], ["Si", 0.0, 0.6667, 0.497], ["Si", 0.0, 0.1667, 0.497], ["C", 0.1667, 0.6667, 0.483], ["C", 0.3333, 0.0, 0.483], ["C", 0.1667, 0.1667, 0.483], ["C", 0.3333, 0.5, 0.483], ["C", 0.5, 0.8333, 0.483], ["C", 0.5, 0.3333, 0.483], ["C", 0.6667, 0.6667, 0.483], ["C", 0.8333, 0.0, 0.483], ["C", 0.6667, 0.1667, 0.483], ["C", 0.8333, 0.5, 0.483], ["C", 0.0, 0.8333, 0.483], ["C", 0.0, 0.3333, 0.483], ["Si", 0.1667, 0.6667, 0.441], ["Si", 0.3333, 0.0, 0.441], ["Si", 0.1667, 0.1667, 0.441], ["Si", 0.3333, 0.5, 0.441], ["Si", 0.5, 0.8333, 0.441], ["Si", 0.5, 0.3333, 0.441], ["Si", 0.6667, 0.6667, 0.441], ["Si", 0.8333, 0.0, 0.441], ["Si", 0.6667, 0.1667, 0.441], ["Si", 0.8333, 0.5, 0.441], ["Si", 0.0, 0.8333, 0.441], ["Si", 0.0, 0.3333, 0.441], ["C", 1.0, 0.5, 0.4272], ["C", 0.1667, 0.8333, 0.4272], ["C", 0.0, 0.0, 0.4272], ["C", 0.1667, 0.3333, 0.4272], ["C", 0.3333, 0.6667, 0.4272], ["C", 0.3333, 0.1667, 0.4272], ["C", 0.5, 0.5, 0.4272], ["C", 0.6667, 0.8333, 0.4272], ["C", 0.5, 1.0, 0.4272], ["C", 0.6667, 0.3333, 0.4272], ["C", 0.8333, 0.6667, 0.4272], ["C", 0.8333, 0.1667, 0.4272], ["Si", 1.0, 0.5, 0.3851], ["Si", 0.1667, 0.8333, 0.3851], ["Si", 0.0, 0.0, 0.3851], ["Si", 0.1667, 0.3333, 0.3851], ["Si", 0.3333, 0.6667, 0.3851], ["Si", 0.3333, 0.1667, 0.3851], ["Si", 0.5, 0.5, 0.3851], ["Si", 0.6667, 0.8333, 0.3851], ["Si", 0.5, 1.0, 0.3851], ["Si", 0.6667, 0.3333, 0.3851], ["Si", 0.8333, 0.6667, 0.3851], ["Si", 0.8333, 0.1667, 0.3851], ["C", 0.1667, 0.6667, 0.3711], ["C", 0.3333, 0.0, 0.3711], ["C", 0.1667, 0.1667, 0.3711], ["C", 0.3333, 0.5, 0.3711], ["C", 0.5, 0.8333, 0.3711], ["C", 0.5, 0.3333, 0.3711], ["C", 0.6667, 0.6667, 0.3711], ["C", 0.8333, 0.0, 0.3711], ["C", 0.6667, 0.1667, 0.3711], ["C", 0.8333, 0.5, 0.3711], ["C", 0.0, 0.8333, 0.3711], ["C", 0.0, 0.3333, 0.3711], ["H", 0.1667, 0.6667, 0.3473], ["H", 0.3333, 0.0, 0.3473], ["H", 0.1667, 0.1667, 0.3473], ["H", 0.3333, 0.5, 0.3473], ["H", 0.5, 0.8333, 0.3473], ["H", 0.5, 0.3333, 0.3473], ["H", 0.6667, 0.6667, 0.3473], ["H", 0.8333, 0.0, 0.3473], ["H", 0.6667, 0.1667, 0.3473], ["H", 0.8333, 0.5, 0.3473], ["H", 0.0, 0.8333, 0.3473], ["H", 0.0, 0.3333, 0.3473], ["Si", 0.9968, 0.5006, 0.0001], ["Si", 0.162, 0.8325, 0.999], ["Si", 0.0002, 0.9977, 0.9972], ["Si", 0.1629, 0.3356, 0.9984], ["Si", 0.3319, 0.6686, 0.9982], ["Si", 0.335, 0.1675, 0.9977], ["Si", 0.4997, 0.4978, 0.9985], ["Si", 0.6636, 0.8292, 0.9981], ["Si", 0.5068, 0.0031, 1.0], ["Si", 0.6669, 0.3346, 0.0002], ["Si", 0.8316, 0.6658, 0.9994], ["Si", 0.8332, 0.1676, 0.0021], ["C", 0.1657, 0.6676, 0.0136], ["C", 0.334, 0.9998, 0.0129], ["C", 0.166, 0.1676, 0.0124], ["C", 0.3319, 0.5006, 0.0129], ["C", 0.4997, 0.8326, 0.0139], ["C", 0.498, 0.3322, 0.0141], ["C", 0.6644, 0.6652, 0.0138], ["C", 0.8325, 0.9972, 0.0132], ["C", 0.6677, 0.1686, 0.0155], ["C", 0.8324, 0.501, 0.0149], ["C", 0.9987, 0.834, 0.0142], ["C", 0.9999, 0.3351, 0.0149], ["Si", 0.1667, 0.6671, 0.0553], ["Si", 0.3333, 0.0001, 0.0549], ["Si", 0.1666, 0.1668, 0.0546], ["Si", 0.3331, 0.5001, 0.0549], ["Si", 0.5, 0.8328, 0.0553], ["Si", 0.4993, 0.3331, 0.0554], ["Si", 0.6661, 0.6664, 0.0552], ["Si", 0.8333, 0.9986, 0.0551], ["Si", 0.6666, 0.167, 0.0563], ["Si", 0.8332, 0.5003, 0.0558], ["Si", 0.9999, 0.8338, 0.0554], ["Si", 0.0005, 0.334, 0.056], ["C", 0.1667, 0.5, 0.0698], ["C", 0.3333, 0.8333, 0.0698], ["C", 0.1667, 1.0, 0.0698], ["C", 0.3333, 0.3333, 0.0698], ["C", 0.5, 0.6667, 0.0698], ["C", 0.5, 0.1667, 0.0698], ["C", 0.6667, 0.5, 0.0698], ["C", 0.8333, 0.8333, 0.0698], ["C", 0.6667, 1.0, 0.0698], ["C", 0.8333, 0.3333, 0.0698], ["C", 0.0, 0.6667, 0.0698], ["C", 0.0, 0.1667, 0.0698], ["Si", 0.1667, 0.5, 0.1119], ["Si", 0.3333, 0.8333, 0.1119], ["Si", 0.1667, 1.0, 0.1119], ["Si", 0.3333, 0.3333, 0.1119], ["Si", 0.5, 0.6667, 0.1119], ["Si", 0.5, 0.1667, 0.1119], ["Si", 0.6667, 0.5, 0.1119], ["Si", 0.8333, 0.8333, 0.1119], ["Si", 0.6667, 1.0, 0.1119], ["Si", 0.8333, 0.3333, 0.1119], ["Si", 0.0, 0.6667, 0.1119], ["Si", 0.0, 0.1667, 0.1119], ["C", 0.1667, 0.6667, 0.1259], ["C", 0.3333, 0.0, 0.1259], ["C", 0.1667, 0.1667, 0.1259], ["C", 0.3333, 0.5, 0.1259], ["C", 0.5, 0.8333, 0.1259], ["C", 0.5, 0.3333, 0.1259], ["C", 0.6667, 0.6667, 0.1259], ["C", 0.8333, 0.0, 0.1259], ["C", 0.6667, 0.1667, 0.1259], ["C", 0.8333, 0.5, 0.1259], ["C", 0.0, 0.8333, 0.1259], ["C", 0.0, 0.3333, 0.1259], ["Si", 0.1667, 0.6667, 0.1678], ["Si", 0.3333, 0.0, 0.1678], ["Si", 0.1667, 0.1667, 0.1678], ["Si", 0.3333, 0.5, 0.1678], ["Si", 0.5, 0.8333, 0.1678], ["Si", 0.5, 0.3333, 0.1678], ["Si", 0.6667, 0.6667, 0.1678], ["Si", 0.8333, 0.0, 0.1678], ["Si", 0.6667, 0.1667, 0.1678], ["Si", 0.8333, 0.5, 0.1678], ["Si", 0.0, 0.8333, 0.1678], ["Si", 0.0, 0.3333, 0.1678], ["C", 1.0, 0.5, 0.1817], ["C", 0.1667, 0.8333, 0.1817], ["C", 0.0, 0.0, 0.1817], ["C", 0.1667, 0.3333, 0.1817], ["C", 0.3333, 0.6667, 0.1817], ["C", 0.3333, 0.1667, 0.1817], ["C", 0.5, 0.5, 0.1817], ["C", 0.6667, 0.8333, 0.1817], ["C", 0.5, 1.0, 0.1817], ["C", 0.6667, 0.3333, 0.1817], ["C", 0.8333, 0.6667, 0.1817], ["C", 0.8333, 0.1667, 0.1817], ["Si", 1.0, 0.5, 0.2238], ["Si", 0.1667, 0.8333, 0.2238], ["Si", 0.0, 0.0, 0.2238], ["Si", 0.1667, 0.3333, 0.2238], ["Si", 0.3333, 0.6667, 0.2238], ["Si", 0.3333, 0.1667, 0.2238], ["Si", 0.5, 0.5, 0.2238], ["Si", 0.6667, 0.8333, 0.2238], ["Si", 0.5, 1.0, 0.2238], ["Si", 0.6667, 0.3333, 0.2238], ["Si", 0.8333, 0.6667, 0.2238], ["Si", 0.8333, 0.1667, 0.2238], ["C", 0.1667, 0.6667, 0.2378], ["C", 0.3333, 0.0, 0.2378], ["C", 0.1667, 0.1667, 0.2378], ["C", 0.3333, 0.5, 0.2378], ["C", 0.5, 0.8333, 0.2378], ["C", 0.5, 0.3333, 0.2378], ["C", 0.6667, 0.6667, 0.2378], ["C", 0.8333, 0.0, 0.2378], ["C", 0.6667, 0.1667, 0.2378], ["C", 0.8333, 0.5, 0.2378], ["C", 0.0, 0.8333, 0.2378], ["C", 0.0, 0.3333, 0.2378], ["H", 0.1667, 0.6667, 0.2616], ["H", 0.3333, 0.0, 0.2616], ["H", 0.1667, 0.1667, 0.2616], ["H", 0.3333, 0.5, 0.2616], ["H", 0.5, 0.8333, 0.2616], ["H", 0.5, 0.3333, 0.2616], ["H", 0.6667, 0.6667, 0.2616], ["H", 0.8333, 0.0, 0.2616], ["H", 0.6667, 0.1667, 0.2616], ["H", 0.8333, 0.5, 0.2616], ["H", 0.0, 0.8333, 0.2616], ["H", 0.0, 0.3333, 0.2616], ["Ho", 0.087, 0.4758, 0.8007], ["O", 0.8388, 0.6775, 0.6454], ["O", 0.0471, 0.1865, 0.6961], ["Ho", 0.5431, 0.2629, 0.8164], ["O", 0.7477, 0.2496, 0.9145], ["Ho", 0.7363, 0.7627, 0.7433], ["O", 0.6911, 0.3863, 0.8529], ["O", 0.1536, 0.8312, 0.963], ["O", 0.5129, 0.8848, 0.7103], ["O", 0.0231, 0.01, 0.6447], ["O", 0.6663, 0.3356, 0.9651], ["O", 0.9178, 0.5213, 0.6936], ["Sn", 0.7466, 0.5985, 0.8613], ["O", 0.42, 0.1115, 0.9045], ["Ho", 0.4675, 0.3523, 0.7397], ["O", 0.1879, 0.8013, 0.7108], ["O", 0.4458, 0.4496, 0.6997], ["O", 0.7674, 0.991, 0.7569], ["O", 0.3333, 0.1445, 0.7071], ["O", 0.2852, 0.4531, 0.8187], ["O", 0.6168, 0.2625, 0.721], ["Ho", 0.4949, 0.1343, 0.6763], ["O", 0.6575, 0.3332, 0.6483], ["O", 0.3351, 0.6757, 0.9622], ["O", 0.7526, 0.5735, 0.9048], ["O", 0.1458, 0.3364, 0.9622], ["Ho", 0.7084, 0.0082, 0.9304], ["Ho", 0.62, 0.0685, 0.743], ["Ho", 0.3261, 0.7257, 0.738], ["O", 0.3278, 0.6794, 0.6451], ["Ho", 0.497, 0.6106, 0.7987], ["O", 0.5067, 0.5146, 0.6458], ["Ho", 0.4648, 0.6312, 0.9314], ["O", 0.5538, 0.8484, 0.8146], ["O", 0.3568, 0.6027, 0.883], ["Ho", 0.9944, 0.1505, 0.7438], ["O", 0.3362, 0.0439, 0.8164], ["Ho", 0.9842, 0.3396, 0.6786], ["O", 0.2122, 0.1785, 0.7607], ["Ho", 0.9705, 0.7904, 0.9289], ["O", 0.835, 0.1708, 0.9665], ["O", 0.4997, 0.9956, 0.6449], ["Ho", 0.861, 0.9567, 0.6759], ["O", 0.4896, 0.6477, 0.7508], ["Ho", 0.5783, 0.3359, 0.9238], ["O", 0.0285, 0.4613, 0.9019], ["Ho", 0.3478, 0.9198, 0.9337], ["Ho", 0.1797, 0.188, 0.9313], ["O", 0.3833, 0.3839, 0.908], ["O", 0.9622, 0.5095, 0.767], ["O", 0.0081, 0.9937, 0.9611], ["O", 0.5282, 0.0108, 0.9645], ["Ho", 0.7804, 0.0452, 0.8058], ["Ho", 0.9444, 0.0546, 0.8733], ["O", 0.2163, 0.5638, 0.6979], ["Ho", 0.19, 0.975, 0.7365], ["O", 0.7159, 0.5381, 0.7332], ["O", 0.9923, 0.4978, 0.9644], ["Ho", 0.2647, 0.2687, 0.676], ["Ho", 0.8485, 0.3222, 0.8698], ["O", 0.3363, 0.167, 0.9616], ["O", 0.5537, 0.5896, 0.8503], ["O", 0.8347, 0.6698, 0.9643], ["O", 0.1611, 0.8038, 0.9006], ["O", 0.8427, 0.1617, 0.6477], ["O", 0.1257, 0.2681, 0.8604], ["O", 0.0951, 0.0082, 0.8978], ["Sn", 0.9503, 0.3361, 0.9371], ["O", 0.3493, 0.1701, 0.645], ["O", 0.6639, 0.8393, 0.6454], ["O", 0.6381, 0.1389, 0.792], ["O", 0.498, 0.4953, 0.9628], ["O", 0.497, 0.3948, 0.7879], ["O", 0.9777, 0.9976, 0.8251], ["Sn", 0.9378, 0.791, 0.8116], ["O", 0.0184, 0.5097, 0.6441], ["Sn", 0.1363, 0.6758, 0.6749], ["O", 0.7463, 0.7447, 0.7931], ["Ho", 0.4811, 0.6786, 0.6788], ["O", 0.343, 0.8436, 0.8501], ["O", 0.7724, 0.0994, 0.8528], ["Ho", 0.6984, 0.5374, 0.6792], ["O", 0.1654, 0.8289, 0.6458], ["O", 0.9652, 0.9323, 0.728], ["O", 0.3803, 0.9431, 0.7602], ["Ho", 0.1732, 0.6394, 0.875], ["Ho", 0.5486, 0.8193, 0.866], ["O", 0.8645, 0.2587, 0.7245], ["Sn", 0.3397, 0.4166, 0.8648], ["O", 0.0037, 0.2393, 0.7908], ["Ho", 0.1906, 0.213, 0.81], ["O", 0.4913, 0.857, 0.911], ["O", 0.1624, 0.3465, 0.6448], ["O", 0.6553, 0.8233, 0.9619], ["O", 0.7407, 0.8714, 0.8935], ["O", 0.704, 0.7406, 0.6948], ["Ho", 0.2762, 0.0162, 0.8689], ["O", 0.3632, 0.2514, 0.847], ["Sn", 0.3875, 0.8914, 0.8051], ["Sn", 0.8322, 0.4325, 0.7335], ["O", 0.2783, 0.6869, 0.7881], ["O", 0.0121, 0.5073, 0.8418], ["O", 0.9567, 0.169, 0.9156]]}, "structure_after_r2scan": {"lattice_angstrom": [[9.228, 5.328, 0.0], [-9.228, 5.328, 0.0], [0.0, 0.0, 45.009]], "sites_fractional": [["Si", 0.0032, 0.5021, 0.6093], ["Si", 0.1689, 0.8345, 0.6098], ["Si", 0.0082, 0.0056, 0.6093], ["Si", 0.1674, 0.3376, 0.6099], ["Si", 0.3356, 0.6704, 0.6093], ["Si", 0.3371, 0.1686, 0.6081], ["Si", 0.5054, 0.5055, 0.6095], ["Si", 0.6693, 0.8369, 0.6106], ["Si", 0.5011, 0.9997, 0.6101], ["Si", 0.6647, 0.3328, 0.611], ["Si", 0.8372, 0.6742, 0.6112], ["Si", 0.8345, 0.1688, 0.6107], ["C", 0.1675, 0.6675, 0.5948], ["C", 0.3335, 0.9994, 0.5948], ["C", 0.1703, 0.1713, 0.5947], ["C", 0.3349, 0.5023, 0.5956], ["C", 0.5014, 0.8339, 0.5952], ["C", 0.5018, 0.3358, 0.5948], ["C", 0.6701, 0.6701, 0.5949], ["C", 0.8362, 0.0018, 0.5958], ["C", 0.6663, 0.1672, 0.5957], ["C", 0.8329, 0.5015, 0.597], ["C", 0.0023, 0.8351, 0.5953], ["C", 0.9994, 0.3341, 0.595], ["Si", 0.1673, 0.6673, 0.5532], ["Si", 0.3337, 0.9999, 0.5532], ["Si", 0.1677, 0.1681, 0.5532], ["Si", 0.3341, 0.5008, 0.5536], ["Si", 0.5009, 0.8338, 0.5534], ["Si", 0.5011, 0.3344, 0.5532], ["Si", 0.6681, 0.6681, 0.5535], ["Si", 0.8341, 0.0007, 0.5538], ["Si", 0.6671, 0.1673, 0.5537], ["Si", 0.8332, 0.5005, 0.5541], ["Si", 0.0006, 0.8338, 0.5535], ["Si", 0.0002, 0.3337, 0.5534], ["C", 0.1667, 0.5, 0.5391], ["C", 0.3333, 0.8333, 0.5391], ["C", 0.1667, 1.0, 0.5391], ["C", 0.3333, 0.3333, 0.5391], ["C", 0.5, 0.6667, 0.5391], ["C", 0.5, 0.1667, 0.5391], ["C", 0.6667, 0.5, 0.5391], ["C", 0.8333, 0.8333, 0.5391], ["C", 0.6667, 1.0, 0.5391], ["C", 0.8333, 0.3333, 0.5391], ["C", 0.0, 0.6667, 0.5391], ["C", 0.0, 0.1667, 0.5391], ["Si", 0.1667, 0.5, 0.497], ["Si", 0.3333, 0.8333, 0.497], ["Si", 0.1667, 1.0, 0.497], ["Si", 0.3333, 0.3333, 0.497], ["Si", 0.5, 0.6667, 0.497], ["Si", 0.5, 0.1667, 0.497], ["Si", 0.6667, 0.5, 0.497], ["Si", 0.8333, 0.8333, 0.497], ["Si", 0.6667, 1.0, 0.497], ["Si", 0.8333, 0.3333, 0.497], ["Si", 0.0, 0.6667, 0.497], ["Si", 0.0, 0.1667, 0.497], ["C", 0.1667, 0.6667, 0.483], ["C", 0.3333, 0.0, 0.483], ["C", 0.1667, 0.1667, 0.483], ["C", 0.3333, 0.5, 0.483], ["C", 0.5, 0.8333, 0.483], ["C", 0.5, 0.3333, 0.483], ["C", 0.6667, 0.6667, 0.483], ["C", 0.8333, 0.0, 0.483], ["C", 0.6667, 0.1667, 0.483], ["C", 0.8333, 0.5, 0.483], ["C", 0.0, 0.8333, 0.483], ["C", 0.0, 0.3333, 0.483], ["Si", 0.1667, 0.6667, 0.441], ["Si", 0.3333, 0.0, 0.441], ["Si", 0.1667, 0.1667, 0.441], ["Si", 0.3333, 0.5, 0.441], ["Si", 0.5, 0.8333, 0.441], ["Si", 0.5, 0.3333, 0.441], ["Si", 0.6667, 0.6667, 0.441], ["Si", 0.8333, 0.0, 0.441], ["Si", 0.6667, 0.1667, 0.441], ["Si", 0.8333, 0.5, 0.441], ["Si", 0.0, 0.8333, 0.441], ["Si", 0.0, 0.3333, 0.441], ["C", 1.0, 0.5, 0.4272], ["C", 0.1667, 0.8333, 0.4272], ["C", 0.0, 0.0, 0.4272], ["C", 0.1667, 0.3333, 0.4272], ["C", 0.3333, 0.6667, 0.4272], ["C", 0.3333, 0.1667, 0.4272], ["C", 0.5, 0.5, 0.4272], ["C", 0.6667, 0.8333, 0.4272], ["C", 0.5, 1.0, 0.4272], ["C", 0.6667, 0.3333, 0.4272], ["C", 0.8333, 0.6667, 0.4272], ["C", 0.8333, 0.1667, 0.4272], ["Si", 1.0, 0.5, 0.3851], ["Si", 0.1667, 0.8333, 0.3851], ["Si", 0.0, 0.0, 0.3851], ["Si", 0.1667, 0.3333, 0.3851], ["Si", 0.3333, 0.6667, 0.3851], ["Si", 0.3333, 0.1667, 0.3851], ["Si", 0.5, 0.5, 0.3851], ["Si", 0.6667, 0.8333, 0.3851], ["Si", 0.5, 1.0, 0.3851], ["Si", 0.6667, 0.3333, 0.3851], ["Si", 0.8333, 0.6667, 0.3851], ["Si", 0.8333, 0.1667, 0.3851], ["C", 0.1667, 0.6667, 0.3711], ["C", 0.3333, 0.0, 0.3711], ["C", 0.1667, 0.1667, 0.3711], ["C", 0.3333, 0.5, 0.3711], ["C", 0.5, 0.8333, 0.3711], ["C", 0.5, 0.3333, 0.3711], ["C", 0.6667, 0.6667, 0.3711], ["C", 0.8333, 0.0, 0.3711], ["C", 0.6667, 0.1667, 0.3711], ["C", 0.8333, 0.5, 0.3711], ["C", 0.0, 0.8333, 0.3711], ["C", 0.0, 0.3333, 0.3711], ["H", 0.1667, 0.6667, 0.3473], ["H", 0.3333, 0.0, 0.3473], ["H", 0.1667, 0.1667, 0.3473], ["H", 0.3333, 0.5, 0.3473], ["H", 0.5, 0.8333, 0.3473], ["H", 0.5, 0.3333, 0.3473], ["H", 0.6667, 0.6667, 0.3473], ["H", 0.8333, 0.0, 0.3473], ["H", 0.6667, 0.1667, 0.3473], ["H", 0.8333, 0.5, 0.3473], ["H", 0.0, 0.8333, 0.3473], ["H", 0.0, 0.3333, 0.3473], ["Si", 0.9965, 0.5004, 0.9992], ["Si", 0.1655, 0.8322, 0.9996], ["Si", 0.0008, 0.9962, 0.998], ["Si", 0.1585, 0.3327, 0.9981], ["Si", 0.3345, 0.6665, 0.9979], ["Si", 0.333, 0.1686, 0.9975], ["Si", 0.4961, 0.4962, 0.9991], ["Si", 0.6672, 0.8344, 0.9986], ["Si", 0.5011, 0.001, 0.9993], ["Si", 0.6644, 0.3332, 0.9999], ["Si", 0.8279, 0.6656, 0.9981], ["Si", 0.8305, 0.1667, 0.0024], ["C", 0.1651, 0.6647, 0.0133], ["C", 0.3317, 0.9997, 0.0129], ["C", 0.1638, 0.1661, 0.0124], ["C", 0.3271, 0.4961, 0.013], ["C", 0.499, 0.8322, 0.0136], ["C", 0.4953, 0.3304, 0.0143], ["C", 0.6615, 0.6646, 0.0135], ["C", 0.8337, 0.9981, 0.0135], ["C", 0.6628, 0.1645, 0.0151], ["C", 0.8301, 0.5002, 0.0138], ["C", 0.9968, 0.8294, 0.0137], ["C", 0.9964, 0.3338, 0.0146], ["Si", 0.1671, 0.6667, 0.0553], ["Si", 0.3337, 0.0008, 0.0552], ["Si", 0.1669, 0.1673, 0.0549], ["Si", 0.3325, 0.4996, 0.0551], ["Si", 0.5004, 0.8335, 0.0553], ["Si", 0.4994, 0.3331, 0.0556], ["Si", 0.6664, 0.6668, 0.0553], ["Si", 0.8339, 0.9995, 0.0555], ["Si", 0.6659, 0.1667, 0.0562], ["Si", 0.8335, 0.5009, 0.0555], ["Si", 0.9997, 0.833, 0.0554], ["Si", 0.0004, 0.3345, 0.056], ["C", 0.1667, 0.5, 0.0698], ["C", 0.3333, 0.8333, 0.0698], ["C", 0.1667, 1.0, 0.0698], ["C", 0.3333, 0.3333, 0.0698], ["C", 0.5, 0.6667, 0.0698], ["C", 0.5, 0.1667, 0.0698], ["C", 0.6667, 0.5, 0.0698], ["C", 0.8333, 0.8333, 0.0698], ["C", 0.6667, 1.0, 0.0698], ["C", 0.8333, 0.3333, 0.0698], ["C", 0.0, 0.6667, 0.0698], ["C", 0.0, 0.1667, 0.0698], ["Si", 0.1667, 0.5, 0.1119], ["Si", 0.3333, 0.8333, 0.1119], ["Si", 0.1667, 1.0, 0.1119], ["Si", 0.3333, 0.3333, 0.1119], ["Si", 0.5, 0.6667, 0.1119], ["Si", 0.5, 0.1667, 0.1119], ["Si", 0.6667, 0.5, 0.1119], ["Si", 0.8333, 0.8333, 0.1119], ["Si", 0.6667, 1.0, 0.1119], ["Si", 0.8333, 0.3333, 0.1119], ["Si", 0.0, 0.6667, 0.1119], ["Si", 0.0, 0.1667, 0.1119], ["C", 0.1667, 0.6667, 0.1259], ["C", 0.3333, 0.0, 0.1259], ["C", 0.1667, 0.1667, 0.1259], ["C", 0.3333, 0.5, 0.1259], ["C", 0.5, 0.8333, 0.1259], ["C", 0.5, 0.3333, 0.1259], ["C", 0.6667, 0.6667, 0.1259], ["C", 0.8333, 0.0, 0.1259], ["C", 0.6667, 0.1667, 0.1259], ["C", 0.8333, 0.5, 0.1259], ["C", 0.0, 0.8333, 0.1259], ["C", 0.0, 0.3333, 0.1259], ["Si", 0.1667, 0.6667, 0.1678], ["Si", 0.3333, 0.0, 0.1678], ["Si", 0.1667, 0.1667, 0.1678], ["Si", 0.3333, 0.5, 0.1678], ["Si", 0.5, 0.8333, 0.1678], ["Si", 0.5, 0.3333, 0.1678], ["Si", 0.6667, 0.6667, 0.1678], ["Si", 0.8333, 0.0, 0.1678], ["Si", 0.6667, 0.1667, 0.1678], ["Si", 0.8333, 0.5, 0.1678], ["Si", 0.0, 0.8333, 0.1678], ["Si", 0.0, 0.3333, 0.1678], ["C", 1.0, 0.5, 0.1817], ["C", 0.1667, 0.8333, 0.1817], ["C", 0.0, 0.0, 0.1817], ["C", 0.1667, 0.3333, 0.1817], ["C", 0.3333, 0.6667, 0.1817], ["C", 0.3333, 0.1667, 0.1817], ["C", 0.5, 0.5, 0.1817], ["C", 0.6667, 0.8333, 0.1817], ["C", 0.5, 1.0, 0.1817], ["C", 0.6667, 0.3333, 0.1817], ["C", 0.8333, 0.6667, 0.1817], ["C", 0.8333, 0.1667, 0.1817], ["Si", 1.0, 0.5, 0.2238], ["Si", 0.1667, 0.8333, 0.2238], ["Si", 0.0, 0.0, 0.2238], ["Si", 0.1667, 0.3333, 0.2238], ["Si", 0.3333, 0.6667, 0.2238], ["Si", 0.3333, 0.1667, 0.2238], ["Si", 0.5, 0.5, 0.2238], ["Si", 0.6667, 0.8333, 0.2238], ["Si", 0.5, 1.0, 0.2238], ["Si", 0.6667, 0.3333, 0.2238], ["Si", 0.8333, 0.6667, 0.2238], ["Si", 0.8333, 0.1667, 0.2238], ["C", 0.1667, 0.6667, 0.2378], ["C", 0.3333, 0.0, 0.2378], ["C", 0.1667, 0.1667, 0.2378], ["C", 0.3333, 0.5, 0.2378], ["C", 0.5, 0.8333, 0.2378], ["C", 0.5, 0.3333, 0.2378], ["C", 0.6667, 0.6667, 0.2378], ["C", 0.8333, 0.0, 0.2378], ["C", 0.6667, 0.1667, 0.2378], ["C", 0.8333, 0.5, 0.2378], ["C", 0.0, 0.8333, 0.2378], ["C", 0.0, 0.3333, 0.2378], ["H", 0.1667, 0.6667, 0.2616], ["H", 0.3333, 0.0, 0.2616], ["H", 0.1667, 0.1667, 0.2616], ["H", 0.3333, 0.5, 0.2616], ["H", 0.5, 0.8333, 0.2616], ["H", 0.5, 0.3333, 0.2616], ["H", 0.6667, 0.6667, 0.2616], ["H", 0.8333, 0.0, 0.2616], ["H", 0.6667, 0.1667, 0.2616], ["H", 0.8333, 0.5, 0.2616], ["H", 0.0, 0.8333, 0.2616], ["H", 0.0, 0.3333, 0.2616], ["Ho", 0.0606, 0.4275, 0.7993], ["O", 0.8392, 0.6863, 0.6476], ["O", 0.006, 0.1401, 0.6967], ["Ho", 0.5061, 0.2181, 0.8177], ["O", 0.7333, 0.2417, 0.9148], ["Ho", 0.6995, 0.7153, 0.7432], ["O", 0.6711, 0.3575, 0.8535], ["O", 0.1651, 0.8278, 0.9633], ["O", 0.4881, 0.8181, 0.7145], ["O", 0.027, 0.0132, 0.6451], ["O", 0.6575, 0.3266, 0.9649], ["O", 0.8627, 0.4521, 0.6946], ["Sn", 0.6897, 0.5532, 0.8681], ["O", 0.4205, 0.0449, 0.9056], ["Ho", 0.4406, 0.323, 0.7387], ["O", 0.169, 0.7605, 0.7098], ["O", 0.4164, 0.3961, 0.6955], ["O", 0.7336, 0.9377, 0.7593], ["O", 0.2976, 0.0995, 0.7058], ["O", 0.2481, 0.3936, 0.8167], ["O", 0.5741, 0.2095, 0.7247], ["Ho", 0.482, 0.1365, 0.6752], ["O", 0.6462, 0.3253, 0.6474], ["O", 0.343, 0.6723, 0.9622], ["O", 0.6461, 0.5021, 0.9099], ["O", 0.1281, 0.3219, 0.9617], ["Ho", 0.6785, 0.0237, 0.9309], ["Ho", 0.586, 0.0132, 0.7425], ["Ho", 0.2944, 0.6751, 0.7386], ["O", 0.3308, 0.6733, 0.6459], ["Ho", 0.457, 0.5539, 0.7979], ["O", 0.5177, 0.5159, 0.6451], ["Ho", 0.5732, 0.6523, 0.9315], ["O", 0.5322, 0.7939, 0.8146], ["O", 0.32, 0.5544, 0.8785], ["Ho", 0.9553, 0.0952, 0.7439], ["O", 0.3029, 0.9919, 0.8179], ["Ho", 0.9636, 0.3166, 0.6804], ["O", 0.168, 0.1201, 0.7612], ["Ho", 0.9979, 0.798, 0.9327], ["O", 0.8234, 0.1664, 0.9665], ["O", 0.4936, 0.995, 0.6457], ["Ho", 0.8535, 0.896, 0.676], ["O", 0.4503, 0.5703, 0.7498], ["Ho", 0.5254, 0.2701, 0.9268], ["O", 0.0083, 0.4288, 0.8998], ["Ho", 0.3341, 0.8331, 0.933], ["Ho", 0.1549, 0.17, 0.9317], ["O", 0.3417, 0.3054, 0.904], ["O", 0.9325, 0.4619, 0.7666], ["O", 0.0123, 0.9839, 0.962], ["O", 0.5059, 0.9987, 0.963], ["Ho", 0.7496, 0.0007, 0.8071], ["Ho", 0.9185, 0.0099, 0.8747], ["O", 0.2016, 0.5297, 0.6971], ["Ho", 0.1667, 0.9341, 0.7357], ["O", 0.681, 0.493, 0.733], ["O", 0.9912, 0.4965, 0.9631], ["Ho", 0.2146, 0.2102, 0.6754], ["Ho", 0.8257, 0.2823, 0.8694], ["O", 0.3306, 0.1733, 0.9612], ["O", 0.5125, 0.5328, 0.8479], ["O", 0.8196, 0.6725, 0.9623], ["O", 0.1476, 0.7634, 0.9009], ["O", 0.8348, 0.1727, 0.6464], ["O", 0.0846, 0.2148, 0.8589], ["O", 0.0819, 0.9797, 0.8995], ["Sn", 0.9436, 0.3262, 0.9374], ["O", 0.3419, 0.1653, 0.6441], ["O", 0.6692, 0.836, 0.6464], ["O", 0.5843, 0.0662, 0.7951], ["O", 0.4886, 0.4882, 0.9636], ["O", 0.4645, 0.3425, 0.7879], ["O", 0.9365, 0.9427, 0.8257], ["Sn", 0.8796, 0.7319, 0.818], ["O", 0.0147, 0.5038, 0.6458], ["Sn", 0.1633, 0.6691, 0.6714], ["O", 0.712, 0.6815, 0.7927], ["Ho", 0.4543, 0.6209, 0.6806], ["O", 0.3332, 0.8085, 0.8514], ["O", 0.743, 0.0479, 0.8562], ["Ho", 0.6937, 0.5126, 0.6785], ["O", 0.1674, 0.8243, 0.6459], ["O", 0.9342, 0.8811, 0.7271], ["O", 0.3471, 0.8919, 0.7596], ["Ho", 0.1485, 0.6002, 0.8711], ["Ho", 0.5172, 0.7599, 0.8639], ["O", 0.8249, 0.2044, 0.7268], ["Sn", 0.2991, 0.3625, 0.8639], ["O", 0.9666, 0.1874, 0.7914], ["Ho", 0.1523, 0.1565, 0.8096], ["O", 0.516, 0.818, 0.9106], ["O", 0.1598, 0.338, 0.6459], ["O", 0.6726, 0.8414, 0.9623], ["O", 0.7253, 0.7623, 0.8845], ["O", 0.6759, 0.6958, 0.6956], ["Ho", 0.265, 0.9769, 0.8717], ["O", 0.3286, 0.2007, 0.8462], ["Sn", 0.3752, 0.8567, 0.8049], ["Sn", 0.7895, 0.3773, 0.7348], ["O", 0.2608, 0.6413, 0.7894], ["O", 0.9845, 0.4573, 0.84], ["O", 0.9228, 0.135, 0.9154]]}, "definitions": "The barrier for holes is the channel's valence edge less the insulator's, and that for electrons is the insulator's conduction edge less the channel's. By our own rule, the glass's valence edge passes over one filled level for every 20 anions, which in oxides usually puts it 0.2 to 0.7 eV under the highest, and with nitrogen can put it further. Its conduction edge passes over up to as many empty levels that are spread over fewer than ten atoms.", "notes_on_the_results": {"why_null": "Most of this design's stacks have no gap, so charge can cross their interfaces and pin the line-up. The mean barriers are left null, as are those of each stack with no gap."}, "run_times": ["r²SCAN and HSE06 on the channel's crystal in our DFT code (8 atoms): 8 s on 16 vCPUs (Intel Xeon).", "melt, quench and vibrations of the glass with PET-MAD, 6 runs (104 atoms): 1,401 to 1,928 s each on 4 vCPUs (AMD EPYC).", "r²SCAN relaxation of the glass in our DFT code, 6 runs (104 atoms): 164 to 677 s each on 16 vCPUs (AMD EPYC, Intel Xeon).", "levels of the glass in our DFT code, once with HSE06 and twice with dielectric-dependent PBE0, 6 runs (104 atoms): 376 to 603 s each on 16 vCPUs (Intel Xeon).", "melt and quench of the insulator on the channel with PET-MAD, 10 runs (271 atoms): 917 to 2,056 s each on 16 vCPUs (AMD EPYC).", "r²SCAN relaxation of the stack in our DFT code, 10 runs (367 atoms): 261 to 709 s each on 16 vCPUs (AMD EPYC, Intel Xeon)."]}